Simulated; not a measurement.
{"formula": "Sc4InN3", "space_group": "P6_3/mmc", "property": "Bader charges", "method": {"name": "r²SCAN, with Bader's analysis of the density", "program": "our DFT code", "known_error": "In our tests on over 100 crystals, our DFT code's and VASP's mean charges of an element differed by 0.01 e in the median, and by about 0.3 e at most, in perchlorates, where our DFT code's match a calculation with all the electrons."}, "notes": ["Sites are numbered by element in the order of the structure's list, and are given only where an element's atoms differ by 0.05 e or more.", "A Bader charge is not an oxidation state: in a salt it's usually smaller, and in an alloy it also counts how the atoms share the space.", "Our own script averages the atoms' charges, and gives any maximum of the density on a bond between two like atoms of a non-metal or metalloid to those atoms.", "Electrons between the atoms, as in an electride, count as an atom's unless the density has a maximum there."], "structure": {"cell": {"a": 3.224, "c": 25.209}, "sites": [["Sc", "4e", 0, 0, 0.1492], ["Sc", "4f", "1/3", "2/3", 0.0497], ["In", "2c", "1/3", "2/3", 0.25], ["N", "2a", 0, 0, 0], ["N", "4f", "1/3", "2/3", 0.605]], "relaxed_in": "r²SCAN", "starting_structure": "a calculated one from the Open Quantum Materials Database"}, "values": {"mean_charges_e": {"Sc": 1.73, "In": -1.11, "N": -1.94}, "charges_of_unlike_sites_e": {"Sc1": 1.65, "Sc2": 1.81}, "mean_basin_volumes_Å3": {"Sc": 9.8, "In": 30.7, "N": 14.5}}, "ground_state": {"method": "r²SCAN", "program": "our DFT code", "energy_above_hull_meV_per_atom": 0, "magnetic_order": "none"}, "run_times": {"this_property": ["Our DFT code, r²SCAN single point with Bader charges (16 atoms, 450 k-points): 25 s on 4 vCPUs (AMD EPYC)."]}}